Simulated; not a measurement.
{"formula": "FeC6N2H4Br2", "space_group": "Pmc2_1", "property": "band gap", "method": {"name": "HSE06, without phonons or spin–orbit coupling", "program": "dft", "known_error": "In our tests on 44 magnetic insulators of 3d metals, HSE06 missed the measured gap, mostly an edge of absorption, by 0.7 eV on average, and was usually too wide."}, "notes": ["Whether the gap is direct is judged in the zone of the magnetic cell, which is twice as large as the crystal's primitive cell and folds its bands.", "The remaining notes are on the crystal's structure and ground state.", "r²SCAN+rVV10 can choose the wrong magnetic order, or give one to a crystal that really has none."], "values": {"band_gap_eV": 2.32, "gap_type": "indirect", "least_direct_gap_eV": 2.39}, "structure": {"cell": {"a": 3.69, "b": 7.181, "c": 16.145}, "sites": [["Fe", "2a", 0, 0.1024, 0], ["C", "2a", 0, 0.1438, 0.3351], ["C", "2a", 0, 0.1616, 0.1857], ["C", "2a", 0, 0.2525, 0.2621], ["C", "2a", 0, 0.4476, 0.2646], ["C", "2a", 0, 0.4412, 0.1161], ["C", "2a", 0, 0.4592, 0.6898], ["N", "2a", 0, 0.0512, 0.3936], ["N", "2a", 0, 0.2538, 0.1139], ["H", "2a", 0, 0.0113, 0.1821], ["H", "2a", 0, 0.3088, 0.6872], ["H", "2a", 0, 0.488, 0.5569], ["H", "2a", 0, 0.521, 0.3232], ["Br", "2b", 0.5, 0.1222, 0.5585], ["Br", "2b", 0.5, 0.322, 0.9398]], "relaxed_in": "r²SCAN+rVV10", "starting_structure": "a measured one from the Crystallography Open Database"}, "ground_state": {"method": "r²SCAN+rVV10", "program": "dft", "energy_above_hull_meV_per_atom": 243, "band_gap_eV": 0.99, "magnetic_order": "antiferromagnetic"}, "run_times": {"this_property": ["HSE06 single point with band energies (60 atoms, 12 k-points, bands at 5 k-points, spin-polarised): 2.6 min on 32 vCPUs (AMD EPYC)."]}}